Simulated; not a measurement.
{"formula": "Mg4PtZn", "space_group": "F-43m", "property": "relaxed structure and formation energy", "method": {"name": "r²SCAN", "program": "our DFT code", "known_error": "On alloys and other crystals with few anions or none in our tests, it missed measured formation enthalpies by 0.05 eV per atom and volumes by 1.5% on average. Its competing phases and elements may have used any of our builds. Put on one zero, their energies agreed within 0.13 meV per atom in nine of ten, but about one magnetic run in fifty ended in another state."}, "notes": ["A learned potential took the relaxation's first steps, and DFT finished it. No distortion of lower symmetry was looked for, except any that an order of spins or orbitals brings, so the crystal may be unstable against one.", "The values with spin–orbit coupling rest on a further run, with no atom moved. All the others leave it out. In our tests on six compounds, our DFT code and VASP differed by 0.01 eV per atom on average in the coupling's effect on the formation energy.", "The hull is built from a list of measured and predicted phases of these elements, in the same method. Most of those were relaxed by a learned potential and then loosely by DFT, which in a few left the potential's cell as it was.", "In our tests the cohesive energies of 22 transition metals missed by 0.4 eV per atom on average, and a compound carries its elements' errors in proportion.", "The states at the Fermi level are averaged over about 0.1 eV.", "A label such as Mg1 counts that element's sites, in the structure's order.", "The formation energy is relative to hcp Mg, fcc Pt and hcp Zn.", "Our list of phases has no other structure of this formula, so none was compared."], "values": {"formation_energy_eV_per_atom": -0.416, "energy_above_hull_meV_per_atom": 39, "cohesive_energy_eV_per_atom": 2.75, "band_gap_eV": 0.0, "states_at_fermi_level_per_eV_per_atom": 0.35, "unenhanced_sommerfeld_coefficient_mJ_per_K2_per_mol_of_atoms": 0.83, "density_g_per_cm3": 5.26, "volume_Å3_per_atom": 18.81, "magnetic_order": "none", "formation_energy_with_spin_orbit_eV_per_atom": -0.402, "band_gap_with_spin_orbit_eV": 0.0, "states_at_fermi_level_with_spin_orbit_per_eV_per_atom": 0.36, "dimensions_of_bonding": 3, "is_polar": false, "nearest_neighbours_Å": {"Mg–Pt": 2.63, "Zn–Zn": 2.77, "Mg–Zn": 2.79}, "neighbours": {"Mg1": "3 Pt at 2.63 Å, 3 Zn at 2.79 Å and 6 Mg (3 at 3.00 and 3 at 3.12 Å) [icosahedron]", "Mg2": "2 Zn at 2.94 Å, 2 Pt at 2.99 Å and 10 Mg (2 at 3.00, 4 at 3.18 and 4 at 3.44 Å)", "Mg3": "2 Pt at 2.63 Å (157° apart), 2 Zn at 3.08 Å and 10 Mg (2 at 3.12, 4 at 3.18 and 4 at 3.33 Å)", "Pt": "9 Mg (6 at 2.63 and 3 at 2.99 Å)", "Zn": "3 Zn at 2.77 Å and 9 Mg (3 at 2.79, 3 at 2.94 and 3 at 3.08 Å) [icosahedron]"}, "shortest_distances_of_other_pairs_Å": {"Pt–Pt": 3.45}, "lowest_mixture_of_other_formulas": [{"formula": "Mg3Pt", "space_group": "P6_3cm", "share_of_atoms": 0.667, "formation_energy_eV_per_atom": -0.62, "structure_is_from": "the Materials Project"}, {"formula": "MgZn2", "space_group": "P6_3/mmc", "share_of_atoms": 0.25, "formation_energy_eV_per_atom": -0.165, "structure_is_from": "the Materials Project"}, {"formula": "Mg", "share_of_atoms": 0.083}], "energy_above_that_mixture_meV_per_atom": 39}, "structure": {"cell": {"a": 12.176}, "sites": [["Mg", "16e", 0.115, 0.115, 0.115], ["Mg", "24f", 0.3005, 0, 0], ["Mg", "24g", 0.5563, 0.25, 0.25], ["Pt", "16e", 0.8997, 0.8997, 0.8997], ["Zn", "16e", 0.3303, 0.3303, 0.3303]], "relaxed_in": "r²SCAN", "before_relaxation": {"source": "a calculated one from the Alexandria database", "space_group": "F-43m", "cell": {"a": 12.269}, "sites": [["Mg", "16e", 0.1151, 0.1151, 0.1151], ["Mg", "24f", 0.3019, 0, 0], ["Mg", "24g", 0.5594, 0.25, 0.25], ["Pt", "16e", 0.9, 0.9, 0.9], ["Zn", "16e", 0.3324, 0.3324, 0.3324]]}}, "notes_on_the_results": {"notes": ["No lower state came from starting with parallel spins."]}, "run_times": {"relaxation_and_ground_state": ["The learned potential PET-MAD, first guess at the structure, which DFT may not use (24 atoms): 10 s on 4 vCPUs (Intel Xeon).", "Our DFT code, r²SCAN single point, 5 runs (24 atoms): from 32 s (4×4×4 k-mesh, light settings) to 60 s (6×6×6 k-mesh) on 4 vCPUs (Intel Xeon), summing to 3.8 min.", "Our DFT code, r²SCAN relaxation (24 atoms, 5×5×5 k-mesh, 4 steps): 10 s on 16 vCPUs (AMD EPYC).", "Our DFT code, r²SCAN single point with band energies (24 atoms, 5×5×5 k-mesh, bands at 29 k-points): 10 s on 16 vCPUs (AMD EPYC).", "Our DFT code, r²SCAN single point with density of states (24 atoms, 4×4×4 k-mesh, 8×8×8 k-mesh for the density of states): 9 s on 16 vCPUs (AMD EPYC).", "Our DFT code, r²SCAN+SOC single point with density of states (24 atoms, 4×4×4 k-mesh, 8×8×8 k-mesh for the density of states): 66 s on 16 vCPUs (Intel Xeon).", "Together these used 41 vCPU-minutes."]}}